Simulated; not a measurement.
{"formula": "MnSO3·3H2O", "space_group": "P2_12_12_1", "property": "magnetic ground state among collinear orders", "method": {"name": "r²SCAN+U+rVV10 (U = 1.7 eV on Mn)", "program": "dft", "known_error": "On oxides and halides with a U in our tests, it told rightly whether a magnet has a net moment or is an antiferromagnet in 158 of 184, missed measured ordered moments by 0.3 μB on average, and gave an order to 10 of 11 that really have none. Its competing phases and elements may have used any of our builds. Put on one zero, their energies agreed within 0.13 meV per atom in nine of ten, but about one magnetic run in fifty ended in another state."}, "notes": ["The moments are spins alone, and a site's is that within a sphere whose radius is about 0.4 of its atom's shortest bond.", "In our tests on oxides of divalent Mn or Ni, the gap in r²SCAN with a U was mostly too narrow, by up to 1.8 eV."], "caution": "Some of these results are doubtful; see the notes after them.", "values": {"magnetic_order": "antiferromagnetic", "kind_of_order_is_decided_in_this_method": true, "net_moment_μB_per_formula_unit": 0.0, "site_moments_μB": {"Mn": [4.27, -4.27]}, "list_of_orders": [{"order": "the ground state's order (spins opposed in half of the Mn–Mn pairs at 5.32 Å, half at 5.48 Å and none at 5.96 Å)", "energy_meV_per_magnetic_atom": -1.7}, {"order": "spins opposed in half of the Mn–Mn pairs at 5.32 Å, none at 5.48 Å and half at 5.96 Å", "energy_meV_per_magnetic_atom": -1.7}, {"order": "spins opposed in half of the Mn–Mn pairs at 5.32 Å, half at 5.48 Å and half at 5.96 Å", "energy_meV_per_magnetic_atom": -1.6}, {"order": "spins opposed in half of the Mn–Mn pairs at 5.32 Å, all at 5.48 Å and half at 5.96 Å", "energy_meV_per_magnetic_atom": -1.6}, {"order": "spins opposed in all of the Mn–Mn pairs at 5.32 Å, half at 5.48 Å and half at 5.96 Å", "energy_meV_per_magnetic_atom": -1.5}, {"order": "parallel spins", "energy_meV_per_magnetic_atom": 0}]}, "structure": {"cell": {"a": 5.587, "b": 9.466, "c": 9.603}, "sites": [["Mn", "4a", 0.2441, 0.1861, 0.2729], ["H", "4a", -0.0001, 0.7441, 0.5386], ["H", "4a", 0.0111, 0.6031, 0.6259], ["H", "4a", 0.0245, 0.4032, 0.1339], ["H", "4a", 0.1707, 0.972, 0.0659], ["H", "4a", 0.0628, 0.0382, 0.6167], ["H", "4a", 0.1803, 0.7914, 0.3476], ["S", "4a", 0.2393, 0.3421, 0.5615], ["O", "4a", -0.0107, 0.7069, 0.6348], ["O", "4a", 0.0073, 0.7996, 0.3666], ["O", "4a", 0.0106, 0.427, 0.599], ["O", "4a", 0.0566, 0.5778, 0.1342], ["O", "4a", 0.2152, 0.9895, 0.6325], ["O", "4a", 0.2242, 0.6286, 0.9057]], "relaxed_in": "r²SCAN+U+rVV10 (U = 1.7 eV on Mn)", "starting_structure": "a measured one from the Crystallography Open Database"}, "ground_state": {"method": "r²SCAN+U+rVV10", "program": "dft", "energy_above_hull_meV_per_atom": 30}, "notes_on_the_results": {"notes": ["By their coarse meshes of k-points, the list's energies can be several meV off.", "Spins are opposed in half of the Mn–Mn pairs at 5.32 Å and in half at 5.48 Å. The spins form (110) layers 1.8 to 3.0 Å apart, two up and two down.", "This is the lowest state found from 12 collinear starts. The list's distances and energies, per Mn, are from rougher runs with fewer k-points, on the structure relaxed from parallel spins. With the full k-points, and relaxed only where that promised a gain, this state lies 1.7 meV per Mn below parallel spins. Relaxing this order promised next to no gain, so its structure is the one to which the parallel start relaxed. The list leaves out further states, from −1.6 up."]}}